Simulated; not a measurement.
{"formula": "GeO2", "space_group": "P3_121", "property": "surface energy and band edges", "of": {"face": "(1 0 -1 0)", "termination": "half a plane of Ge, with O at 0.40 Å beneath it as cut"}, "method": {"name": "r²SCAN on a slab", "program": "dft"}, "notes": ["The cut leaves half of one plane on each side, and a face that ends in a whole plane can have very different values.", "The cut breaks 7.1 Ge–O (1.74 to 1.75 Å) bonds per nm², for the two new faces together.", "The slab is bare and stoichiometric. A learned potential (PET-OMat) chose its cut and starting positions, from which r²SCAN relaxed it.", "The remaining notes are on the crystal's structure and ground state.", "A real form can lie above another if it is made at high pressure or temperature. DFT can also misrank two forms, as r²SCAN puts rutile above anatase, and hcp Co above bcc.", "The gap in r²SCAN is typically 20 to 30% too narrow, by our tests."], "caution": "Some of these results are doubtful; see the notes after them.", "values": {"surface_energy_J_per_m2": null, "ionisation_energy_eV": null, "electron_affinity_eV": null}, "structure": {"cell": {"a": 4.988, "c": 5.675}, "sites": [["Ge", "3a", 0.451, 0, "1/3"], ["O", "6c", 0.093, 0.6968, 0.4232]], "relaxed_in": "r²SCAN", "starting_structure": "a measured one from the Crystallography Open Database", "slab": {"atoms": 54, "thickness_A": 13.0, "surface_cell": {"a": 4.99, "b": 11.35, "gamma": 90.0}}}, "ground_state": {"method": "r²SCAN", "program": "dft", "energy_above_hull_meV_per_atom": 58, "magnetic_order": "none"}, "notes_on_the_results": {"notes": ["More than 3.5 Å below the face, neighbouring atoms move 0.5 Å against each other as the slab relaxes, so it may no longer be a piece of this crystal. So its figures are unreliable, and none is given as a value.", "The remaining notes are on the crystal's structure and ground state.", "The crystal lies 58 meV per atom above another structure of this formula, one from the Materials Project in space group P4_2/mnm."], "on_the_method": {"known_error": "None applies, since it gives no value."}}, "run_times": {"this_property": ["The learned potential PET-OMat, first guess at the structure, which DFT may not use (9 atoms): 16 s on 4 vCPUs (AMD EPYC).", "The learned potential PET-OMat, screening and relaxations of candidate slabs, 3 runs (at most 128 atoms): from 1.7 min (1 face) to 7.0 min (13 faces) on 16 vCPUs, summing to 11 min.", "r²SCAN relaxation in a fixed cell, 6 runs (cell with vacuum): from 20 s (27 atoms, 16 k-points, 4 steps) to 4.4 min (54 atoms, 8 k-points, 11 steps) on 16 vCPUs (AMD EPYC), summing to 11 min.", "r²SCAN single point, 9 runs: from 5 s (9 atoms, 5×5×5 k-mesh) to 56 s (27 atoms, 15 k-points, cell with vacuum) on 4 vCPUs, summing to 5.1 min.", "r²SCAN single point, 3 runs (cell with vacuum): from 27 s (45 atoms, 15 k-points) to 45 s (54 atoms, 10 k-points) on 16 vCPUs (AMD EPYC), summing to 1.7 min.", "r²SCAN single point with band energies, 2 runs (45 atoms, cell with vacuum): 61 s (20 k-points, bands at 28 k-points) and 2.6 min (15 k-points, bands at 26 k-points) on 16 vCPUs (AMD EPYC).", "r²SCAN single point with band energies, 2 runs (9 atoms, bands at 1 k-point): 7 s (4×4×4 k-mesh) and 7 s (72 k-points) on 4 vCPUs (Intel Xeon).", "HSE06 single point with band energies (9 atoms, 4×4×4 k-mesh, bands at 2 k-points): 19 s on 16 vCPUs (Intel Xeon).", "HSE06 single point, 2 runs (27 atoms, 9 k-points, cell with vacuum): 2.0 to 2.7 min each on 16 vCPUs (AMD EPYC).", "Together these used 8.8 vCPU-hours.", "These runs were for 4 cuts of its faces together."]}}